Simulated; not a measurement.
{"formula": "Li8HgAl2", "space_group": "R-3m", "property": "Bader charges", "method": {"name": "r²SCAN, with Bader's analysis of the density", "program": "our DFT code", "known_error": "In our tests on over 100 crystals, our DFT code's and VASP's mean charges of an element differed by 0.01 e in the median, and by about 0.3 e at most, in perchlorates, where our DFT code's match a calculation with all the electrons."}, "notes": ["A Bader charge is not an oxidation state: in a salt it's usually smaller, and in an alloy it also counts how the atoms share the space.", "Our own script averages the atoms' charges, and gives any maximum of the density on a bond between two like atoms of a non-metal or metalloid to those atoms.", "Electrons between the atoms, as in an electride, count as an atom's unless the density has a maximum there.", "The values leave out spin–orbit coupling."], "values": {"mean_charges_e": {"Li": 0.84, "Hg": -2.36, "Al": -2.18}, "mean_basin_volumes_Å3": {"Li": 4.0, "Hg": 55.9, "Al": 49.5}}, "structure": {"cell": {"a": 4.588, "c": 30.73}, "sites": [["Li", "6c", 0, 0, 0.0896], ["Li", "6c", 0, 0, 0.1758], ["Li", "6c", 0, 0, 0.2657], ["Li", "6c", 0, 0, 0.3634], ["Hg", "3a", 0, 0, 0], ["Al", "6c", 0, 0, 0.457]], "relaxed_in": "r²SCAN", "starting_structure": "a calculated one from the Open Quantum Materials Database"}, "ground_state": {"method": "r²SCAN", "program": "our DFT code", "energy_above_hull_meV_per_atom": 17, "magnetic_order": "none"}, "run_times": {"this_property": ["Our DFT code, r²SCAN single point with Bader charges (11 atoms, 578 k-points): 24 s on 4 vCPUs (Intel Xeon)."]}}